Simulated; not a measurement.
{"formula": "TlBiTe2", "space_group": "R-3m", "property": "the gap and the moments in HISS, a hybrid with two range separations", "method": {"name": "a middle-range hybrid, starting from the crystal as relaxed in r²SCAN+rVV10", "program": "dft", "run_in": "HISS", "in_general": "HISS has exact exchange only at middle range (Lucero et al., 2012). Spin–orbit coupling and zero-point motion are left out. Allowing for those, in our tests it usually beat HSE06 in main-group semiconductors above 1.5 eV (tetrahedral ones mostly within 0.3), copper and silver halides, and wide-gap ionic crystals, though there it stays too narrow. Narrower gaps were too wide, and transition-metal oxides' by up to 3 eV. The DFT code gives the levels and the moments, and our own scripts find the band edges among them.", "caveats": ["Spin–orbit coupling, which is left out, may narrow or close this gap. In our tests on 266 insulators with bismuth, pooled over methods from PBE and r²SCAN to hybrids and G₀W₀, it took 0.45 eV off the gap in the median, and up to 1.7.", "The authors of HISS fitted its three parameters partly to the band gaps of a small set of solids, and this crystal may have been among them."]}, "notes": ["The DFT code calculated the crystal as relaxed in r²SCAN+rVV10, with no atom moved, in HISS, which has exact exchange only at middle range, on PBE: at most 36%, where two electrons are 0.8 Å apart, and none where they meet or are far apart."], "structure": {"cell": {"a": 4.522, "c": 23.504}, "sites": [["Tl", "3a", 0, 0, 0], ["Bi", "3b", 0, 0, 0.5], ["Te", "6c", 0, 0, 0.242]], "relaxed_in": "r²SCAN+rVV10", "starting_structure": "a calculated one from the Materials Project"}, "values": {"band_gap_by_HISS_in_eV": 0.75, "excess_of_the_least_direct_gap_over_the_band_gap_by_HISS_in_eV": 0}, "notes_on_the_results": {"notes": ["Band gap (HISS): 0.75 eV, direct, at Γ. Spin–orbit coupling, which is left out, may narrow or close this gap. In our tests on 266 insulators with bismuth, pooled over methods from PBE and r²SCAN to hybrids and G₀W₀, it took 0.45 eV off the gap in the median, and up to 1.7. r²SCAN+rVV10's own gap is 0.55 eV, and direct."]}, "run_times": {"this_calculation": ["HISS single point with band energies (4 atoms, 108 k-points, bands at 2 k-points): 38 s on 16 vCPUs (Intel Xeon)."]}}